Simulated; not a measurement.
{"step": "SiH3N(CH3)2* → SiH2N(CH3)2* + H*", "covered_by": "CH2CHCH2*, 4 in the cell, or 2.5 a nm²", "face": "IrSi(011)", "about": "Part of a network of reactions for the thermal atomic layer deposition of IrSi on itself. The slab was cut from the crystal at rev-vdW-DF2's lattice (a = 5.556, b = 3.295, c = 6.265 Å), and is 7.4 Å thick, with its lowest 50% of atoms held and Si outermost. In rev-vdW-DF2 it had the lowest surface energy, by only 1 to 3%, of 38 endings of 9 low-index faces that aren't polar, each in its smallest cell, at chemical potentials midway between those of the film's equilibria with its two neighbouring solids. In rev-vdW-DF2's tests of this slab with Cl, CO and an adatom, a finer k-mesh than the energies' moved an energy of adsorption by up to 0.03 eV (1.6%), and more held layers by 0.07 eV (4.1%), where the percentages are of those energies' mean size.", "method": "Plane-wave PAW DFT in our DFT code. rev-vdW-DF2 made the structures and vibrations, from starts that learned potentials proposed, and r²SCAN+rVV10, optB88-vdW and RPBE are single points on those structures. optB88-vdW is close kin to rev-vdW-DF2, so their agreement shows little. RPBE has no dispersion, so it binds large fragments too weakly, to the slab and to each other. A star marks what is adsorbed. Energies are electronic, with no zero-point energy unless they say so. PET-MAD ran with D3 dispersion. The slab is Ir48Si48, with its lowest 48 atoms held, in a cell of 1.57 nm² by 25 Å, with a dipole correction. Its k-mesh is 2×2 shifted for structures and 2×2 shifted for energies, which are extrapolated from a Gaussian smearing of 0.2 eV. Each energy had a search for lower electronic states. rev-vdW-DF2's also tested for a magnet, and the other methods have spin only where it found one. In a bond or a structure the slab's atoms are marked (s) and the layer's (l), and z is from the slab's highest atom under the layer alone. Atoms count as bonded within 1.22 times the sum of their covalent radii plus 0.1 Å, and hollows of different stacking aren't told apart. Wavenumbers are with the slab held still, so by the reduced mass the stretch of a bond to one of its atoms is too low, by up to about half where that atom is much the lighter. The layer is held still too, so the stretch of a heavy atom's bond to one of its light atoms can be several times too low. The layer's copies are spectators, and whatever the equation names is added to them. Every structure has that same count, which stay whole on the slab but are arranged anew, and its energy is taken against the layer alone, as its own search arranged it, which needn't be the lowest way. What is added can squeeze the spectators into the rest of a small cell, which can cost more than on a wide face at this coverage. Only a metal atom that is added, bare or in a complex, may bond to spectators, and not if one of its ligands is their like. Any other bond to one counts as another species, and so as another step. Whether such a layer would form, or last at a process's temperature, isn't tested here. Each reactant and product is at its lowest found, in a cell of its own with the whole layer. But SiH3N(CH3)2* was sought by landing the free molecule, so a lower form may lie behind a barrier. A path may pass through such a form, and the values still count from the given one.", "the_layer_alone_in_rev-vdW-DF2": {"copies_by_their_bonds": {"C to 1 Ir; C to 1 Si (×2)": 4}}, "search": "The learned potential PET-MAD began 18 scans and 40 guesses with the bonds half made, tried tops in 112 further arrangements of the spectators, and refined the lowest. DFT tried 2 of its lowest paths, and a lower one may exist. Moves between sites, of the spectators too, are taken to be faster than the step.", "known_errors": ["Against 15 barriers of small molecules on Ru, Rh, Ir and NiAl, derived from measurements (three are those of functionals that match molecular beams, one of them RPBE), the mean absolute error was 0.41 eV (46% of the mean size) in rev-vdW-DF2, 0.50 (55%) in r²SCAN+rVV10, 0.35 (39%) in optB88-vdW and 0.16 (18%) in RPBE. On average rev-vdW-DF2 put the 7 from the gas 0.56 eV (77%) too low, the 5 splittings on the surface 0.29 eV (31%) too low and the 3 recombinations 0.28 eV (22%) too high. In rev-vdW-DF2, 29 differences between them of over 0.2 eV (0.87 on average) were 58% off, and 86% had the right sign. So rev-vdW-DF2 missed our pass mark (0.2 eV and 25%, with differences under 50% off and 85% right in sign). RPBE met it. Trends between faces are barely tested. No measured case had a halogen, a precursor or a large ligand, or was on Mo or a silicide.", "That check is of clean faces. Among spectators only two values were checked, water's binding among O on Ru and CO's barrier to burning among O on Rh (with 0.44 of a layer, against the measured 0.5), and the mean absolute error was 0.18 eV (20% of the mean size) in rev-vdW-DF2, 0.33 (37%) in r²SCAN+rVV10, 0.18 (21%) in optB88-vdW and 0.27 (30%) in RPBE. These are too few for a pass.", "A lower arrangement may exist. A fragment that is no step's reactant has seldom had such a start.", "Of 161 random states and tops on covered faces, a search twice as long from another seed found one lower by over 0.1 eV for 29 (18%), by 1.12 eV at most, and only a higher one for 25. It found one for 1 of the 2 that had none.", "In 14 random cases with no spin in the narrower cells, VASP's r²SCAN+rVV10 gave the saddles' heights over their two ends within 0.008 eV of this program's on average (1.0% of their mean size), and 0.04 eV at worst."], "outcome": "The top is a saddle that was converged on DFT's forces, with a negative curvature along its mode. DFT relaxations from its two sides gave the structures before and after it. Those could stop at 0.05 eV/Å, so either may be a shelf and no true minimum.", "top_above_the_reactants_eV": {"covered": {"rev-vdW-DF2": 0.12, "r²SCAN+rVV10": 0.15, "optB88-vdW": 0.15, "RPBE": 0.19, "range": "0.07 eV, 46% of their mean size (0.03 eV without RPBE)"}, "clean": {"rev-vdW-DF2": 0.06, "r²SCAN+rVV10": 0.07, "optB88-vdW": 0.09, "RPBE": 0.13}}, "top_above_the_free_molecule_eV": {"covered": {"rev-vdW-DF2": -0.29, "r²SCAN+rVV10": -0.38, "optB88-vdW": -0.33, "RPBE": 1.53, "range": "1.91 eV, 302% of their mean size (0.09 eV without RPBE)", "signs": "differ, but only by RPBE's"}, "clean": {"rev-vdW-DF2": -1.43, "r²SCAN+rVV10": -1.68, "optB88-vdW": -1.39, "RPBE": -0.22}}, "rise_of_the_top_from_the_clean_face_eV": {"rev-vdW-DF2": 1.14, "r²SCAN+rVV10": 1.31, "optB88-vdW": 1.06, "RPBE": 1.75, "range": "0.69 eV, 52% of their mean size (0.25 eV without RPBE)", "signs": "agree"}, "rates": {"about": "By transition-state theory, at kT/h over the highest in free energy of the top and the two sides, with no tunnelling, diffusion or count of equivalent paths. Where two fragments meet, a constant is per site, and is to be multiplied by both coverages. The adsorbate's atoms vibrate harmonically on a rigid slab, with imaginary modes and those under 50 cm⁻¹ raised to that, which understates the entropy of what is loosely bound. They leave out the layer's own vibrations and the entropy of its arrangements. The products apart have no energy here, so no rise to them is counted.", "°C": [200, 300, 400], "forward": {"rev-vdW-DF2_zero_point_change_to_the_top_eV": -0.04, "rev-vdW-DF2_prefactor_over_the_top_at_300_°C_per_s": "1.3e+12", "log10_rate_constant_per_s": {"rev-vdW-DF2": [11.3, 11.4, 11.5], "r²SCAN+rVV10": [10.9, 11.1, 11.3], "optB88-vdW": [10.9, 11.1, 11.3], "RPBE": [10.5, 10.8, 11.0], "range": [0.8, 0.6, 0.5], "range_without_RPBE": [0.4, 0.3, 0.2]}}, "from_the_gas": {"about": "Of an ideal gas that is trapped at every collision, and then either leaves or takes this step, on 15 sites a nm². It assumes a free way to where the path begins, which may be a ready hole in the layer, so the real chance may be orders of magnitude lower.", "collisions_per_site_and_s_at_10_Pa": [9300.0, 8500.0, 7800.0], "log10_chance_per_collision_if_the_way_in_is_free": {"rev-vdW-DF2": [-4.0, -4.3, -4.5], "r²SCAN+rVV10": [-3.0, -3.6, -3.9], "optB88-vdW": [-3.5, -3.9, -4.2], "RPBE": [-23.3, -20.3, -18.1], "range": [20.3, 16.7, 14.2], "range_without_RPBE": [1.0, 0.7, 0.6]}}}, "in_rev-vdW-DF2": {"apart": {"SiH3N(CH3)2*": "N to 1 Si", "H*": "H to 1 Ir"}, "along_the_path": {"before": {"eV_against_the_top_on_the_structures_mesh": -0.04, "parting_Si10–H11_Å": 1.51, "bonded": "N to 1 Si"}, "top": {"eV_against_the_top_on_the_structures_mesh": 0.0, "parting_Si10–H11_Å": 1.57, "bonded": "N to 1 Si; H to 1 Ir"}, "after": {"eV_against_the_top_on_the_structures_mesh": -1.28, "parting_Si10–H11_Å": 3.03, "bonded": "N to 1 Si; Si to 1 Ir; H to 1 Ir"}}, "at_the_top": {"bonds_to_the_slab_Å": {"N5–Si(s)": [2.03], "H11–Ir(s)": [1.83]}, "own_bonds_Å": {"C1–N5": 1.49, "N5–C6": 1.49, "N5–Si10": 1.85, "Si10–H11": 1.57, "Si10–H12": 1.48, "Si10–H13": 1.51}, "bader_charge_e": -0.04, "bader_charges_e": {"C1": 0.28, "N5": -1.49, "C6": 0.26, "Si10": 2.57}, "work_function_eV": {"the_layer_alone": 4.29, "with_it": 3.72}, "wavenumbers_cm-1": "44i 87 133 138 194 221 237 311 323 344 388 440 489 588 671 773 866 889 1004 1087 1117 1150 1169 1212 1377 1406 1421 1432 1442 1454 1554 2071 2199 2928 2931 2993 3009 3033 3106", "to_the_nearest_spectators_Å": ["H4–H(l) 1.97", "Si10–H(l) 2.89", "H9–H(l) 2.96"], "structure_Å": "C1 0.00 0.00 2.72; H2 -0.15 0.32 3.77; H3 0.88 -0.66 2.66; H4 -0.88 -0.54 2.37; N5 0.22 1.18 1.85; C6 1.33 1.99 2.43; H7 1.41 2.93 1.88; H8 1.13 2.19 3.49; H9 2.27 1.43 2.33; Si10 -1.31 2.23 1.89; H11 -1.13 3.54 1.03; H12 -2.47 1.31 1.79; H13 -1.23 2.77 3.29; Si(s) 0.66 0.58 -0.04; Ir(s) -1.67 3.75 -0.71; H(l) -0.49 -2.45 2.65; H(l) -3.56 3.91 2.54; H(l) 4.96 0.45 1.54"}}, "notes": ["On the clean face, the saddle's mode hardly changes the reacting Si–H distance, so it's mainly another motion, such as a turn, a slide or an approach to the slab.", "In RPBE the reactant lies above the free molecule at this structure, so barriers and rates from that state mean little there."], "doubts": ["The barrier to getting through the layer from the gas has no estimate here, and may be what limits this step.", "Some of these results are doubtful; see the notes after them."], "notes_on_the_results": {"doubts": ["On PET-MAD 9 of 56 starts of SiH3N(CH3)2* broke up, so it may split where it reaches the slab, as most of those starts put it in a ready hole in the layer. Its state is only the lowest that stayed whole.", "SiH3N(CH3)2* on the clean face has a pose 0.61 eV lower in rev-vdW-DF2 that counts as broken, though its Si–H distance is only 2.02 Å, so its energy depends on where a bond is taken to end.", "In rev-vdW-DF2 1 of 5 starts of SiH3N(CH3)2* on the clean face didn't stay as they were. The lowest of those became SiH2N(CH3)2* + H*, 0.61 eV below the given state, which may be short-lived.", "On PET-MAD 19 of 112 starts of SiH3N(CH3)2* on the clean face broke up, so it may split as it lands. Its state is only the lowest that stayed whole."]}, "run_times": ["a search for a fragment's layers with the learned potential PET-MAD (208 atoms): 10,047 s on 16 vCPUs (AMD EPYC).", "anneals by molecular dynamics, and relaxations with a learned potential, and not DFT (128 atoms): 137 s on one shared H100.", "relaxations with a learned potential, and not DFT (128 atoms): 2 s on one shared H100.", "rev-vdW-DF2 relaxation of a slab in our DFT code, 5 runs (128 atoms): 119 to 173 s each on 16 vCPUs (AMD EPYC).", "rev-vdW-DF2 single point on a slab in our DFT code, with a search for lower electronic states, 3 runs (128 to 141 atoms): 147 to 431 s each on 16 vCPUs (AMD EPYC, Intel Xeon).", "a search for a fragment's poses with the learned potential PET-MAD (109 atoms): 1,099 s on 16 vCPUs (AMD EPYC).", "a search for a step's saddles with the learned potential PET-MAD, 2 runs (109 to 141 atoms): 1,589 to 2,242 s each on 16 vCPUs (Intel Xeon).", "a search for a fragment's poses among spectators with the learned potential PET-MAD (141 atoms): 482 s on 16 vCPUs (AMD EPYC).", "rev-vdW-DF2 search for a saddle and its ends in our DFT code, with the learned potential PET-MAD choosing the steps (141 atoms): 1,247 s on 16 vCPUs (Intel Xeon).", "r²SCAN+rVV10 single point on a slab in our DFT code, with a search for lower electronic states, 2 runs (128 to 141 atoms): 155 to 257 s each on 16 vCPUs (AMD EPYC).", "optB88-vdW single point on a slab in our DFT code, with a search for lower electronic states, 2 runs (128 to 141 atoms): 41 to 58 s each on 16 vCPUs (AMD EPYC).", "RPBE single point on a slab in our DFT code, with a search for lower electronic states, 2 runs (128 to 141 atoms): 34 to 38 s each on 16 vCPUs (AMD EPYC).", "rev-vdW-DF2 force constants of an adsorbate by finite differences in our DFT code, 3 runs (141 atoms): 501 to 2,122 s each on 16 vCPUs (AMD EPYC, Intel Xeon)."]}